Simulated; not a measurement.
{"fragment": "SiH3", "formula": "SiH3", "covered_by": "Si*, 8 in the cell, or 7.8 a nm²", "face": "Ir(111)", "about": "Part of a network of reactions for the thermal atomic layer deposition of Ir on itself. The slab was cut from the crystal at rev-vdW-DF2's lattice (a = 3.859 Å), and is 11.1 Å thick, with its lowest 67% of atoms held. In rev-vdW-DF2's tests of this slab with Cl, CO and an adatom, a finer k-mesh than the energies' moved an energy of adsorption by up to 0.02 eV (1.0%), a wider cell (where the site was the same) by 0.05 eV (2.3%), and more held layers by 0.06 eV (2.9%), where the percentages are of those energies' mean size.", "method": "Plane-wave PAW DFT in our DFT code. rev-vdW-DF2 made the structures and vibrations, from starts that learned potentials proposed, and r²SCAN+rVV10, optB88-vdW and RPBE are single points on those structures. optB88-vdW is close kin to rev-vdW-DF2, so their agreement shows little. RPBE has no dispersion, so it binds large fragments too weakly, to the slab and to each other. A star marks what is adsorbed. Energies are electronic, with no zero-point energy unless they say so. PET-MAD ran with D3 dispersion. The slab is Ir96, with its lowest 64 atoms held, in a cell of 1.03 nm² by 30 Å, with a dipole correction. Its k-mesh is 2×2 shifted for structures and 3×3 shifted for energies, which are extrapolated from a Gaussian smearing of 0.2 eV. Each energy had a search for lower electronic states. rev-vdW-DF2's also tested for a magnet, and the other methods have spin only where it found one. In a bond or a structure the slab's atoms are marked (s) and the layer's (l), and z is from the slab's highest atom under the layer alone. Atoms count as bonded within 1.22 times the sum of their covalent radii plus 0.1 Å, and hollows of different stacking aren't told apart. Wavenumbers are with the slab held still, so by the reduced mass the stretch of a bond to one of its atoms is too low, by up to about half where that atom is much the lighter. The layer is held still too, so the stretch of a heavy atom's bond to one of its light atoms can be several times too low. The layer serves as the surface. Its atoms stay near their places in the lowest arrangement found in which all touch the slab, and none of the slab's moves by over about 1.8 Å. Each energy is taken against that layer alone. Whatever the equation names is added to the whole layer. Whether such a layer would form, or last at a process's temperature, isn't tested here.", "the_layer_alone_in_rev-vdW-DF2": {"copies_by_their_bonds": {"Si to 3 Ir": 8}, "contacts_of_bonding_length_between_copies": {"Si–Si": 8}}, "known_errors": ["Against 9 binding energies of H, O and small molecules on Ru, Rh and Ir, derived from measurements, the mean absolute error was 0.33 eV (29% of the mean size) in rev-vdW-DF2, 0.49 (43%) in r²SCAN+rVV10, 0.33 (29%) in optB88-vdW and 0.29 (25%) in RPBE. In rev-vdW-DF2, all of them were too strong. RPBE's error is mostly that of NH₃ and two alkanes, which it binds too weakly or not at all. In rev-vdW-DF2, 7 differences between them of over 0.2 eV (0.61 on average) were 25% off, and 100% had the right sign. So rev-vdW-DF2 missed our pass mark (0.2 eV and 25%, with differences under 50% off and 85% right in sign). Trends between faces are barely tested. No measured case had a halogen, a precursor or a large ligand, or was on Mo or a compound.", "That check is of clean faces. Among spectators only two values were checked, water's binding among O on Ru and CO's barrier to burning among O on Rh (with 0.44 of a layer, against the measured 0.5), and the mean absolute error was 0.18 eV (20% of the mean size) in rev-vdW-DF2, 0.33 (37%) in r²SCAN+rVV10, 0.18 (21%) in optB88-vdW and 0.27 (30%) in RPBE. These are too few for a pass.", "A lower arrangement may exist. A fragment that is no step's reactant has seldom had such a start.", "Of 161 random states and tops on covered faces, a search twice as long from another seed found one lower by over 0.1 eV for 29 (18%), by 1.12 eV at most, and only a higher one for 25. It found one for 1 of the 2 that had none.", "In 14 random cases with no spin in the narrower cells, VASP's r²SCAN+rVV10 gave the saddles' heights over their two ends within 0.008 eV of this program's on average (1.0% of their mean size), and 0.04 eV at worst."], "search": "The learned potential PET-MAD relaxed 32 starts, and then 16 changes to the lowest. Another learned potential relaxed the lowest again, with more starts. DFT relaxed 2 of the proposed structures.", "reaction": "SiH4(g) → SiH3* + 0.5 H2(g)", "its_energy_eV": {"covered": {"rev-vdW-DF2": -0.76, "r²SCAN+rVV10": -0.92, "optB88-vdW": -0.76, "RPBE": -0.45, "range": "0.47 eV, 65% of their mean size (0.16 eV without RPBE)", "signs": "agree"}, "clean": {"rev-vdW-DF2": -1.13, "r²SCAN+rVV10": -1.3, "optB88-vdW": -1.11, "RPBE": -0.63}}, "rise_from_the_clean_face_eV": {"rev-vdW-DF2": 0.37, "r²SCAN+rVV10": 0.38, "optB88-vdW": 0.36, "RPBE": 0.19, "range": "0.19 eV, 58% of their mean size (0.02 eV without RPBE)", "signs": "agree"}, "in_rev-vdW-DF2": {"bonded": "Si to 1 Si", "bonded_on_the_clean_face": "Si to 1 Ir", "bonds_to_the_slab_Å": {"Si1–Si(l)": [2.35]}, "own_bonds_Å": {"Si1–H2": 1.49, "Si1–H3": 1.49, "Si1–H4": 1.49}, "bader_charge_e": 0.26, "bader_charges_e": {"Si1": 2.16, "H2": -0.63, "H3": -0.63, "H4": -0.64}, "work_function_eV": {"the_layer_alone": 5.23, "with_it": 4.95}, "wavenumbers_cm-1": "46 56 130 285 470 475 812 893 897 2143 2161 2175", "structure_Å": "Si1 0.00 0.00 4.05; H2 0.91 1.13 4.42; H3 -1.31 0.13 4.76; H4 0.65 -1.31 4.37; Si(l) -0.30 0.10 1.73"}, "doubts": ["Some of these results are doubtful; see the notes after them."], "notes_on_the_results": {"doubts": ["In rev-vdW-DF2 3 of 4 starts of SiH3* on the clean face didn't stay as they were. The lowest of those became SiH* + 2 H*, 1.92 eV below the given state, which may be short-lived."]}, "run_times": ["a search for a fragment's layers with the learned potential PET-MAD (114 atoms): 1,962 s on 16 vCPUs (AMD EPYC).", "anneals by molecular dynamics, and relaxations with a learned potential, and not DFT (104 atoms): 110 s on one shared H100.", "relaxations with a learned potential, and not DFT, 2 runs (104 to 108 atoms): 1 to 11 s each on one shared H100.", "rev-vdW-DF2 relaxation of a slab in our DFT code, 6 runs (104 to 108 atoms): 64 to 146 s each on 16 vCPUs (AMD EPYC).", "rev-vdW-DF2 single point on a slab in our DFT code, with a search for lower electronic states, 4 runs (104 to 108 atoms): 35 to 602 s each on 16 vCPUs (AMD EPYC).", "a search for a fragment's poses with the learned potential PET-MAD (108 atoms): 184 s on 16 vCPUs (AMD EPYC).", "r²SCAN+rVV10 single point on a slab in our DFT code, with a search for lower electronic states, 2 runs (104 to 108 atoms): 284 to 361 s each on 16 vCPUs (AMD EPYC).", "optB88-vdW single point on a slab in our DFT code, with a search for lower electronic states, 2 runs (104 to 108 atoms): 68 to 86 s each on 16 vCPUs (AMD EPYC).", "RPBE single point on a slab in our DFT code, with a search for lower electronic states, 2 runs (104 to 108 atoms): 51 to 61 s each on 16 vCPUs (AMD EPYC).", "rev-vdW-DF2 force constants of an adsorbate by finite differences in our DFT code (108 atoms): 517 s on 16 vCPUs (AMD EPYC)."]}